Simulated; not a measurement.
{"formula": "Y6RuI10", "space_group": "P-1", "property": "refractive index and optical absorption", "method": {"name": "r²SCAN+rVV10 by independent particles, moved to HSE06's gap, without excitons, local fields, phonons or spin–orbit coupling", "program": "dft"}, "notes": ["The onsets share the error of HSE06's gap. In our tests on 13 compounds of Ru, Rh or Os without moments, to which it gave under 2.3 eV, HSE06's gap was always wider than the measured one, by 0.35 eV on average.", "Coordinates of k are in the reciprocal axes of the conventional cell."], "caution": "Some of these results are doubtful; see the notes after them.", "structure": {"cell": {"a": 7.628, "b": 9.461, "c": 9.669, "alpha": 107.82, "beta": 97.28, "gamma": 104.98}, "sites": [["Y", "2i", 0.0284, 0.7283, 0.9204], ["Y", "2i", 0.1155, 0.0411, 0.7505], ["Y", "2i", 0.3635, 0.1328, 0.1723], ["Ru", "1a", 0, 0, 0], ["I", "2i", 0.0882, 0.3725, 0.8186], ["I", "2i", 0.2043, 0.7303, 0.6443], ["I", "2i", 0.2721, 0.0919, 0.4682], ["I", "2i", 0.3585, 0.4624, 0.2774], ["I", "2i", 0.4475, 0.8102, 0.0917]], "relaxed_in": "r²SCAN+rVV10", "starting_structure": "a calculated one from the Materials Project"}, "values": {"refractive_index_at_long_wavelengths": 2.65, "electronic_permittivity": 7.03, "refractive_index_at_589_nm": 2.57, "refractive_index_at_589_nm_by_polarisation": {"at 4° from a": 2.24, "at 34° from b": 2.69, "at 54° from c": 2.75}, "birefringence_at_long_wavelengths": 0.291, "birefringence_at_589_nm": 0.514, "abbe_number": null, "onset_of_direct_absorption_at_1_per_μm_eV": 0.75, "onset_above_band_gap_eV": 0.06, "onset_of_direct_absorption_at_10_per_μm_eV": 0.9, "direct_absorption_at_589_nm_per_μm": 8.9, "efficiency_of_an_ideal_solar_cell_0.5_μm_thick_by_direct_absorption_percent": 17.0}, "ground_state": {"method": "r²SCAN+rVV10", "program": "dft", "energy_above_hull_meV_per_atom": 0, "magnetic_order": "none"}, "notes_on_the_results": {"notes": ["The shift to HSE06's gap, of 0.40 eV, is probably set by d or f levels. It would then be false for the other transitions, and this spectrum far from the real one.", "Every transition is moved up by 0.40 eV, which makes the least direct gap 0.75 eV, as in HSE06. The band gap in HSE06 is 0.68 eV, and without phonons nothing is absorbed between the two.", "The transition across r²SCAN+rVV10's least direct gap, at a point near k = (0.22, −0.17, 0), is weak: its Kane energy 2|p|²/m is 0.02 eV, as a mean over polarisations. The first transition at that point whose mean Kane energy is 1 eV or more lies 2.42 eV higher.", "Some polarisation reaches 1 per μm at 0.75 eV, but from 1.16 to 1.39 eV none does, and only at 1.53 eV do they all. The first polarisation lies at 49° from a and the last at 24° from b, 38° apart. In between, the strongest absorption falls back to 0.00 per μm, at 1.27 eV.", "Up to 8 eV, the mean ε₂, smoothed by 0.1 eV, has 5 peaks, of which the lowest in energy and the most prominent are 3.2 at 0.9 eV, 2.4 at 2.0 eV, 4.6 at 3.2 eV and 7.1 at 4.8 eV.", "Light of 589 nm lies above the direct gap, so the index there is the real part of a complex one, which we haven't tested and which can change fast with the wavelength. The mean index doesn't rise from 656 nm to 486, where it is 2.79 and 2.76, so it has no Abbe number.", "Sunlight (AM1.5G) offers 61.0 mA/cm² above the band gap of 0.68 eV, of which a film 500 nm thick on a mirror, with no reflection at its front, absorbs 46.0 by direct transitions. With only the radiative loss of a perfect absorber with that gap, a film's efficiency would be 17.0%. That is as uncertain as the absorption near the edge.", "The shift exceeds the gap that it corrects, so the strength of the absorption near the edge is uncertain. If p, d or f levels of I form a band edge, spin–orbit coupling mixes them, which can brighten a weak or forbidden transition, though not one that parity forbids, and can shrink the spread between polarisations.", "Where absorption is strong near so narrow a direct gap, a small error in that gap changes the index greatly, even at long wavelengths. So the index, the permittivity and any birefringence may be far off.", "A weaker band lies below the main absorption, and the onset at 1 per μm may be either's.", "The remaining notes are on the crystal's structure and ground state.", "In r²SCAN+rVV10, a gap as narrow as this crystal's is often half the real one, or less."], "on_the_method": {"known_error": "In our test on pyrite, in which so large a shift was set by d levels, this method put the edge of absorption over 1 eV too high."}}, "run_times": {"this_property": ["HSE06 single point with band energies, 2 runs (17 atoms, 18 k-points): 48 s (bands at 7 k-points) and 50 s (bands at 11 k-points) on 32 vCPUs (AMD EPYC).", "HSE06 single point (17 atoms, 18 k-points): 2.6 min on 32 vCPUs (AMD EPYC).", "r²SCAN+rVV10 single point with independent-particle optics (17 atoms, 60 k-points, 267 bands, k·p interpolation between the k-points): 96 s on 16 vCPUs (AMD EPYC).", "r²SCAN+rVV10 single point with independent-particle optics (17 atoms, 60 k-points, 1 k-point for the optics, 59 empty bands): 56 s on 16 vCPUs (AMD EPYC).", "Together these used 2.9 vCPU-hours."]}}